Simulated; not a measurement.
{"formula": "LiAg3Ru2O6", "space_group": "C2/m", "property": "magnetic moments under pressure", "method": {"name": "r²SCAN, from cells of slightly less and more volume with the shape and atoms relaxed, at 0 K", "program": "dft", "known_error": "In our tests of r²SCAN on three strongly magnetic metals, the net moment's fall with pressure was within 12% of the measured one in two of them, but three times too small in YFe₂, and in 29 crystals whose d ln m/d ln V was 1 or more, another meta-GGA found no magnetic order in half, and typically differed by a factor of two in the rest."}, "notes": ["The remaining notes are on the crystal's structure and ground state.", "Without a U, r²SCAN can turn an insulating oxide or halide with moments into a metal.", "r²SCAN can give a metal moments that are too large, or that the real one lacks, and can choose the wrong order."], "caution": "The crystal's structure or ground state is in some doubt; see the notes after the results.", "values": {"log_moment_slope_with_log_volume": 0.09, "hydrostatic_bulk_modulus_GPa": 113}, "structure": {"cell": {"a": 5.174, "b": 8.957, "c": 6.569, "beta": 105.13}, "sites": [["Li", "2a", 0, 0, 0], ["Ag", "2d", 0, 0.5, 0.5], ["Ag", "4h", 0, 0.1682, 0.5], ["Ru", "4g", 0, 0.3331, 0], ["O", "4i", 0.4059, 0, 0.1684], ["O", "8j", 0.1187, 0.1742, 0.8318]], "relaxed_in": "r²SCAN", "starting_structure": "a measured one from the Crystallography Open Database"}, "ground_state": {"method": "r²SCAN", "program": "dft", "energy_above_hull_meV_per_atom": 0, "magnetic_order": "ferromagnetic", "kind_of_order_is_decided_in_this_method": false}, "notes_on_the_results": {"notes": ["With 2% less and more volume (steps of 0.02 in ln V), and the shape and atoms relaxed, in the same magnetic order, the pressure changes by +2.36 and −2.17 GPa, which is a bulk modulus of 113 GPa. Each 1% of volume changes a by 0.45%, b by 0.44% and c by 0.14%, and the angles too.", "The integral of the spin density's size, which is 0.34 μB per atom, changes by −0.17% when squeezed and by +0.18% when stretched, so d ln m/d ln V is 0.09. The net moment doesn't change.", "The remaining notes are on the crystal's structure and ground state.", "The magnetic order is undecided, since the lowest states are too close to rank with confidence.", "The ground state leaves out spin–orbit coupling, which is strong on Ru, and can change or remove the moments, and with them the order and any gap."]}, "run_times": {"this_property": ["r²SCAN relaxation in a fixed cell, 9 runs (12 atoms, 700 k-points, spin-polarised): from 44 s (3 steps) to 1.8 min (4 steps) on 16 vCPUs (AMD EPYC), summing to 8.5 min."]}}